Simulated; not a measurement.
{"formula": "AlH3", "space_group": "R-3c", "property": "relaxed structure and ground state", "method": {"name": "SCAN", "program": "VASP 6.6.1", "in_general": "The crystal is relaxed with density functional theory in VASP, a plane-wave PAW code, using SCAN, a meta-GGA functional, with spin. DFT starts from a learned potential's guess (PET-MAD or PET-OMat) where that lies near the starting structure, and from the starting structure too where the guess goes far. A few collinear magnetic orders are tried wherever a moment survives, and the relaxation keeps the starting symmetry unless such an order lowers it. All this is at 0 K, for perfectly ordered crystals, without zero-point energy, spin–orbit coupling, a Hubbard U or long-range dispersion forces. VASP gives the energies, forces and stresses, and our own optimiser moves the atoms and the cell, with the stress corrected for the finite cutoff."}, "values": {"volume_Å3_per_atom": 8.25, "density_g_per_cm3": 1.51, "formation_energy_eV_per_atom": -0.089, "band_gap_eV": 3.02, "least_direct_gap_eV": 3.13, "magnetic_order": "none"}, "structure": {"cell": {"a": 4.415, "c": 11.728}, "sites": [["Al", "6b", 0, 0, 0], ["H", "18e", 0.3705, 0, 0.25]], "relaxed_in": "SCAN", "starting_structure": "a calculated one from the Materials Project", "before_relaxation": {"space_group": "R-3c", "cell": {"a": 4.407, "c": 11.711}, "sites": [["Al", "6b", 0, 0, 0], ["H", "18e", 0.3674, 0, 0.25]]}}, "notes_on_the_results": {"notes": ["Relaxed AlH₃: space group R-3c, 8 atoms in the primitive cell, 8.25 Å³ per atom, 1.51 g/cm³", "Neighbours: Al has 6 H at 1.70 Å [AlH₆ octahedron]. H has 2 Al at 1.70 Å (141° apart). The shortest Al–Al distance is 3.21 Å.", "Formation energy: −0.089 eV per atom, from fcc Al (space group Fm-3m) and H₂ molecules.", "Magnetism: no moments survive from a start with parallel spins.", "Band gap (SCAN): 3.02 eV, indirect, from a point near k = (0.12, 0.28, 0.88) to Γ. The least direct gap is 3.13 eV, at Γ. Here k is in the reciprocal axes of the conventional cell."]}, "run_times": {"this_calculation": ["VASP, SCAN single point, 2 runs (8 atoms): 26 s (4×4×4 k-mesh, spin-polarised, light settings) and 34 s (7×7×7 k-mesh) on 4 vCPUs (AMD EPYC).", "The learned potential PET-OMat, finite-difference Hessian to precondition DFT's relaxation (8 atoms): 10 s on 4 vCPUs (AMD EPYC).", "VASP, SCAN relaxation (8 atoms, 4×4×4 k-mesh, 3 steps): 54 s on 4 vCPUs (AMD EPYC).", "VASP, SCAN single point with band energies (8 atoms, 5×5×5 k-mesh, bands at 128 k-points): 95 s on 4 vCPUs (AMD EPYC).", "Together these used 15 vCPU-minutes."]}}